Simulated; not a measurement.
{"formula": "Zn2In2S5", "space_group": "R3m", "property": "relaxed structure and ground state", "method": {"name": "B3LYP", "program": "dft", "in_general": "The crystal is relaxed with density functional theory in a plane-wave PAW code, using B3LYP, a hybrid functional that was fitted to molecules, with a fifth of exact exchange, with spin. DFT starts from a learned potential's guess (PET-MAD or PET-OMat) where that lies near the starting structure, and from the starting structure too where the guess goes far. A few collinear magnetic orders are tried wherever a moment survives, and the relaxation keeps the starting symmetry unless such an order lowers it. All this is at 0 K, for perfectly ordered crystals, without zero-point energy, spin–orbit coupling, a Hubbard U or long-range dispersion forces. Here r²SCAN relaxes each crystal first and searches its magnetic orders. B3LYP then relaxes it again on a coarser k-mesh, and its energy is corrected to the usual mesh by the change that r²SCAN shows between the two. In HSE06, where we tested it, that leaves an error of about 2 meV per atom in an insulator, and up to 20 in a metal. Where both functionals give a crystal no moments and a gap of over 0.15 eV, and r²SCAN shows that the coarser mesh displaces its structure, that is corrected in the same way."}, "structure": {"cell": {"a": 3.953, "c": 46.991}, "sites": [["Zn", "3a", 0, 0, 0], ["Zn", "3a", 0, 0, 0.1702], ["In", "3a", 0, 0, 0.4061], ["In", "3a", 0, 0, 0.5865], ["S", "3a", 0, 0, 0.0941], ["S", "3a", 0, 0, 0.2262], ["S", "3a", 0, 0, 0.3528], ["S", "3a", 0, 0, 0.4911], ["S", "3a", 0, 0, 0.9521]], "relaxed_in": "B3LYP", "starting_structure": "a calculated one from the Materials Project", "before_relaxation": {"space_group": "R3m", "cell": {"a": 3.922, "c": 46.897}, "sites": [["Zn", "3a", 0, 0, 0], ["Zn", "3a", 0, 0, 0.1711], ["In", "3a", 0, 0, 0.4051], ["In", "3a", 0, 0, 0.5868], ["S", "3a", 0, 0, 0.094], ["S", "3a", 0, 0, 0.2259], ["S", "3a", 0, 0, 0.3517], ["S", "3a", 0, 0, 0.4911], ["S", "3a", 0, 0, 0.9521]]}}, "values": {"volume_Å3_per_atom": 23.55, "density_g_per_cm3": 4.08, "formation_energy_eV_per_atom": -0.756, "band_gap_eV": 0.72, "least_direct_gap_eV": 0.72, "magnetic_order": "none"}, "notes_on_the_results": {"notes": ["Relaxed Zn₂In₂S₅: space group R3m, 9 atoms in the primitive cell, 23.55 Å³ per atom, 4.08 g/cm³", "Neighbours: Zn1 and Zn2 have 4 S at 2.25 to 2.63 Å [ZnS₄ tetrahedron, uneven bonds, angles 104 to 114°]. In1 has 4 S (3 at 2.49 and 1 at 2.50 Å) [InS₄ tetrahedron, angles 105 to 114°]. In2 has 6 S (3 at 2.61 and 3 at 2.74 Å) [InS₆ octahedron, angles 85 to 99°]. S1 has 3 In at 2.49 Å. S2 has 3 In at 2.61 Å and 1 Zn at 2.63 Å. S3 has 3 Zn at 2.46 Å and 1 In at 2.50 Å. S4 has 3 Zn at 2.36 Å. S5 has 1 Zn at 2.25 Å and 3 In at 2.74 Å. The shortest Zn–Zn distance is 3.95 Å and In–In 3.95 Å.", "The strongest bonds, judged by their lengths, form layers, and the shortest contact between those is Zn–S at 3.58 Å.", "Formation energy: −0.756 eV per atom, from hcp Zn (space group P6_3/mmc), tetragonal In (space group I4/mmm) and orthorhombic S₈ (space group Fddd).", "Magnetism: no moments.", "r²SCAN had relaxed the crystal to 22.13 Å³ per atom.", "Band gap (B3LYP): 0.72 eV, direct, at Γ. The valence bands are as high at the zone-boundary point k = (0, 0, 1.5), to within 0.01 eV. Here k is in the reciprocal axes of the conventional cell. On this structure r²SCAN has no gap."]}, "run_times": {"this_calculation": ["r²SCAN single point, 11 runs (9 atoms): from 4 s (100 k-points, light settings) to 14 s (512 k-points) on 4 vCPUs (AMD EPYC), summing to 87 s.", "r²SCAN relaxation (9 atoms, 121 k-points, 7 steps): 12 s on 4 vCPUs (AMD EPYC).", "r²SCAN relaxation (9 atoms, 200 k-points, 2 steps): 8 s on 16 vCPUs (AMD EPYC).", "B3LYP relaxation, 2 runs (9 atoms, 7 steps): 35 s (49 k-points) and 2.4 min (128 k-points) on 16 vCPUs.", "r²SCAN single point with band energies, 2 runs (9 atoms, 200 k-points): 8 s (bands at 148 k-points) and 20 s (bands at 438 k-points) on 16 vCPUs.", "r²SCAN single point with band energies (9 atoms, 200 k-points, bands at 14 k-points): 8 s on 4 vCPUs (AMD EPYC).", "B3LYP single point (9 atoms, 100 k-points): 48 s on 16 vCPUs (AMD EPYC).", "B3LYP single point with band energies, 2 runs (9 atoms, 100 k-points): 49 s (bands at 3 k-points) and 50 s (bands at 2 k-points) on 16 vCPUs (AMD EPYC).", "Together these used 1.7 vCPU-hours."]}}